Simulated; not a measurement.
{"formula": "TiMnCoSi", "space_group": "F-43m", "property": "Bader charges", "method": {"name": "r²SCAN, with Bader's analysis of the density", "program": "our DFT code", "known_error": "In our tests on over 100 crystals, our DFT code's and VASP's mean charges of an element differed by 0.01 e in the median, and by about 0.3 e at most, in perchlorates, where our DFT code's match a calculation with all the electrons."}, "notes": ["A Bader charge is not an oxidation state: in a salt it's usually smaller, and in an alloy it also counts how the atoms share the space.", "Our own script averages the atoms' charges, and gives any maximum of the density on a bond between two like atoms of a non-metal or metalloid to those atoms.", "The remaining notes are on the crystal's structure and ground state.", "r²SCAN puts the magnetic metals Cr, Fe and Co too low in energy beside many of their compounds, so one that has been made can seem unstable, most of all where that element is among its competing phases.", "In an intermetallic compound, boride, carbide or silicide of a transition metal, the gap in r²SCAN can be too wide as well as too narrow."], "values": {"mean_charges_e": {"Ti": 1.32, "Mn": -0.28, "Co": -0.76, "Si": -0.28}, "mean_basin_volumes_Å3": {"Ti": 8.6, "Mn": 11.7, "Co": 12.5, "Si": 13.0}}, "structure": {"cell": {"a": 5.677}, "sites": [["Ti", "4a", 0, 0, 0], ["Mn", "4c", 0.25, 0.25, 0.25], ["Co", "4d", 0.75, 0.75, 0.75], ["Si", "4b", 0.5, 0.5, 0.5]], "relaxed_in": "r²SCAN", "starting_structure": "a calculated one from the Open Quantum Materials Database"}, "ground_state": {"method": "r²SCAN", "program": "our DFT code", "energy_above_hull_meV_per_atom": 65, "magnetic_order": "none"}, "run_times": {"this_property": ["Our DFT code, r²SCAN single point with Bader charges (4 atoms, 9×9×9 k-mesh): 10 s on 4 vCPUs (AMD EPYC)."]}}